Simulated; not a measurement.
{"formula": "In2HfI2Br4", "space_group": "C2/m", "property": "spin–orbit splittings at the band edges", "method": {"name": "r²SCAN with spin–orbit coupling", "program": "dft", "known_error": "In our tests on 11 semiconductors with no atom heavier than tellurium, r²SCAN's split-off energies were typically 5% under the measured ones (in Carrier and Wei, arXiv:cond-mat/0403409), while its gaps are usually too narrow, and its spin splittings have had only one test against measurement (Sakano et al., arXiv:1205.3005)."}, "notes": ["The bands, and so the gap, were made self-consistent with spin–orbit coupling, with no atom moved.", "The crystal has an inversion, which with time reversal keeps every level twofold, so no band's spins are split.", "Coordinates of k are in the reciprocal axes of the conventional cell.", "The remaining notes are on the crystal's structure and ground state.", "The gap of a halide in r²SCAN+rVV10 is typically 25 to 35% too narrow, by our tests.", "With spin–orbit coupling a gap in r²SCAN+rVV10 is usually too narrow, so it needn't be nearer the real one than the gap without."], "values": {"r²SCAN_gap_without_the_coupling_eV": 2.41, "r²SCAN_gap_with_the_coupling_eV": 2.29, "valence_top_at": "zone-boundary point k = (0.5, 0.5, −0.5)", "conduction_bottom_at": "Γ", "valence_spin_splitting_meV": 0, "valence_spin_splitting_coefficient_α_eV_Å": 0, "conduction_split_off_energy_eV": 0.24, "conduction_spin_splitting_meV": 0, "conduction_spin_splitting_coefficient_α_eV_Å": 0}, "structure": {"cell": {"a": 13.531, "b": 7.341, "c": 7.408, "beta": 123.75}, "sites": [["In", "4i", 0.2458, 0, 0.7975], ["Hf", "2a", 0, 0, 0], ["I", "4i", 0.2492, 0, 0.3244], ["Br", "8j", 0.0332, 0.2481, 0.7891]], "relaxed_in": "r²SCAN+rVV10", "starting_structure": "a calculated one from the Alexandria database"}, "ground_state": {"method": "r²SCAN+rVV10", "program": "dft", "energy_above_hull_meV_per_atom": 13, "magnetic_order": "none"}, "notes_on_the_results": {"notes": ["Without the coupling, the conduction edge at Γ has three levels within 207 meV. With it, the second pair of levels there lies 85 meV higher than the first, and the third 349 meV higher. That fits one threefold level which the crystal field has split, with a split-off energy of 243 meV, though the levels' orbitals weren't examined.", "Without the coupling, the valence edge isn't a threefold level that lies clear of the other bands, so it gets no split-off energy."]}, "run_times": {"this_property": ["r²SCAN single point, 2 runs (9 atoms): 8 s (3×3×3 k-mesh) and 22 s (5×5×5 k-mesh) on 4 vCPUs (Intel Xeon).", "r²SCAN single point with band energies (9 atoms, 3×3×3 k-mesh, bands at 85 k-points): 10 s on 16 vCPUs (Intel Xeon).", "r²SCAN single point with band energies, 2 runs (9 atoms, 3×3×3 k-mesh): 17 s (bands at 45 k-points) and 18 s (bands at 57 k-points) on 4 vCPUs (Intel Xeon).", "r²SCAN+SOC single point with band energies (9 atoms, 3×3×3 k-mesh, with a search for the band edges over many further k-points): 17 s on 16 vCPUs (Intel Xeon).", "Together these used 12 vCPU-minutes."]}}